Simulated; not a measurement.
{"formula": "YMgZn5", "space_group": "Pnma", "property": "orbital make-up of the electronic states", "method": {"name": "r²SCAN, with Löwdin's projections of the states", "program": "our DFT code", "known_error": "In our tests on 61 crystals, our DFT code and VASP agreed within 0.05 eV on a centre and 1 point on a share nine times in ten, but another choice of orbitals often changes a share by 10 to 60% of itself, and typically moves a centre by 0.1 eV, or by 0.3 for an early metal's d and 0.7 for a metal's p."}, "notes": ["Our DFT code projects the states on free atoms' orbitals, made orthogonal by Löwdin's method, and our own script averages over energy, so counts and shares are approximate.", "A shell's centre is the mean energy of the middle 80% of its filled states, over all its element's atoms, and its marks are the means around their 10% and 90% points. Its count includes its share of the bonds, so a formally empty shell has one too.", "In our tests against measurement (in arXiv:1505.05245 and arXiv:2007.11150), r²SCAN put the d states of Zn and Cd 1.6 to 3.2 eV too high.", "Energies are from the Fermi level, and states are counted down to −17 eV. A shell may have gaps between its marks, so its centre is a mean and needn't be a level. Weight in a distant band can pull a mark far out, and the centre too.", "Densities of states are of both spins, and are converged to about 5%, except beside narrow peaks and in dips. Those at the Fermi level are averaged over about 0.1 eV, so beside a steep edge they take in its tail.", "The d shell of Y is wide enough to take in part of the neighbours' states, so its weight in the filled states and at the Fermi level can be too high."], "caution": "Some of these results are doubtful; see the notes after them.", "structure": {"cell": {"a": 8.593, "b": 5.134, "c": 10.76}, "sites": [["Y", "4c", 0.2378, 0.25, 0.06], ["Mg", "4c", 0.3588, 0.25, 0.359], ["Zn", "4c", 0.0827, 0.25, 0.5199], ["Zn", "4c", 0.1981, 0.25, 0.7425], ["Zn", "4c", 0.4557, 0.25, 0.6019], ["Zn", "8d", 0.0651, 0.0079, 0.3119]], "relaxed_in": "r²SCAN", "starting_structure": "a guess, made by putting other elements into another crystal's structure, and relaxing or resizing it with learned potentials"}, "values": {"filled_shells": {"Y 4d": {"electrons_per_atom": 3.0, "centre_eV": -2.17, "lower_mark_eV": -6.3, "upper_mark_eV": -0.3}, "Zn 3d": {"electrons_per_atom": 10.0, "centre_eV": -7.73, "lower_mark_eV": -8.3, "upper_mark_eV": -7.2}}, "states_at_the_fermi_level_per_eV_per_atom": 0.34, "mean_states_per_eV_per_atom_in_ranges_from_the_fermi_level": {"−1.5 to 0 eV": 0.37, "−0.3 to 0 eV": 0.31, "0 to 0.3 eV": 0.33, "0 to 1.5 eV": 0.36}, "shares_at_the_fermi_level_percent": {"Y 4d": 45, "Zn 3d": 2, "the rest": 53}, "states_at_the_fermi_level_per_eV_per_atom_of_its_element": {"Y 4d": 1.07, "Zn 3d": 0.009}}, "ground_state": {"method": "r²SCAN", "program": "our DFT code", "energy_above_hull_meV_per_atom": 0, "magnetic_order": "none"}, "notes_on_the_results": {"notes": ["Within 1.5 eV of the Fermi level the density of states, per eV and atom and averaged over about 0.1 eV, is highest (0.63) at +1.40 eV. Within 1.5 eV of the Fermi level it is lowest (0.13) at +0.60 eV.", "The rest of the states lies in shells that aren't named, such as most elements' outer s, or in no orbital, as between the atoms. At the Fermi level it is so large that the named shells are a poor description. Most metals' empty p shells aren't projected on, so their neighbours' counts and shares take in part of that weight."]}, "run_times": {"this_property": ["Our DFT code, r²SCAN single point with density of states (28 atoms, 112 k-points, 624-point k-mesh for the density of states): 2.3 min on 16 vCPUs (Intel Xeon)."]}}